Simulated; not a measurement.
{"formula": "Cs2Mg(SO4)2·6H2O", "space_group": "P2_1/c", "property": "elastic stiffness", "method": {"name": "r²SCAN, from the stresses under strains of about 1% with the atoms relaxed, at 0 K", "program": "dft", "known_error": "In our tests of r²SCAN on semiconductors and insulators without moments, the bulk modulus was typically 6% from the measured one (167 crystals), and the shear modulus 4%, mostly too high (57)."}, "notes": ["The constants are the independent ones, in Voigt's notation, with x along a and y in the plane of a and b.", "The first three moduli are a polycrystal's, as Hill's means of Reuss's and Voigt's bounds, and they give the sound speeds and the Debye temperature. The hydrostatic bulk modulus is a single crystal's, in the limit of zero pressure. The minimum conductivity is Cahill's estimate of what vibrations alone would carry in the same solid fully disordered, at high temperature, and isn't the crystal's.", "An elastically stable crystal can still have unstable vibrations.", "The remaining notes are on the crystal's structure and ground state.", "The gap in r²SCAN is typically 20 to 30% too narrow, by our tests."], "values": {"bulk_modulus_GPa": 26.4, "shear_modulus_GPa": 9.3, "young_modulus_GPa": 25.0, "poisson_ratio": 0.34, "elastically_stable": true, "elastic_constants_GPa": {"C11": 40.2, "C12": 18.7, "C13": 23.0, "C22": 44.2, "C23": 14.9, "C33": 41.9, "C44": 8.6, "C55": 13.4, "C66": 5.2, "C15": -5.5, "C25": 1.5, "C35": -3.8, "C46": -0.3}, "density_g_per_cm3": 2.7, "hydrostatic_bulk_modulus_GPa": 26.1, "bulk_modulus_bounds_GPa": [26.1, 26.6], "shear_modulus_bounds_GPa": [8.6, 10.1], "universal_anisotropy_index": 0.91, "bulk_over_shear_modulus": 2.83, "young_moduli_along_x_y_z_GPa": [23.4, 33.5, 28.1], "linear_compressibilities_along_x_y_z_per_TPa": [12.5, 12.7, 13.2], "longitudinal_sound_speed_km_per_s": 3.79, "transverse_sound_speed_km_per_s": 1.86, "mean_sound_speed_km_per_s": 2.09, "debye_temperature_K": 274, "minimum_lattice_thermal_conductivity_W_per_m_K": 0.81}, "measured": ["Measured: density 2.676 g/cm³ (293 K).", "Measured: density 2.67 g/cm³ (monoclinic Tutton's salt, single crystal)."], "structure": {"cell": {"a": 6.36, "b": 12.817, "c": 9.302, "beta": 106.96}, "sites": [["Cs", "4e", 0.3529, 0.1445, 0.6299], ["Mg", "2a", 0, 0, 0], ["H", "4e", 0.019, 0.6827, 0.6515], ["H", "4e", 0.0754, 0.5963, 0.7748], ["H", "4e", 0.0866, 0.1291, 0.2357], ["H", "4e", 0.3181, 0.0988, 0.2123], ["H", "4e", 0.3117, 0.639, 0.5216], ["H", "4e", 0.3362, 0.561, 0.4009], ["S", "4e", 0.2598, 0.6461, 0.1033], ["O", "4e", 0.0033, 0.1084, 0.8315], ["O", "4e", 0.06, 0.6829, 0.141], ["O", "4e", 0.1605, 0.1083, 0.1616], ["O", "4e", 0.1973, 0.5803, 0.9671], ["O", "4e", 0.2909, 0.5652, 0.4927], ["O", "4e", 0.3899, 0.7371, 0.0806], ["O", "4e", 0.3981, 0.583, 0.2305]], "relaxed_in": "r²SCAN", "starting_structure": "a measured one from the Crystallography Open Database"}, "ground_state": {"method": "r²SCAN", "program": "dft", "energy_above_hull_meV_per_atom": 0, "magnetic_order": "none"}, "run_times": {"this_property": ["r²SCAN relaxation in a fixed cell for the elastic constants, 9 runs (62 atoms, 36 k-points): from 26 s (2 steps) to 60 s (6 steps) on 16 vCPUs (AMD EPYC), summing to 7.6 min."]}}